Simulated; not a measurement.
{"material": "Ni₅Ga₃ on AlGaN₂(10-10)", "family": "contacts to nitride semiconductors", "design": {"semiconductor": "AlGaN2", "face": "(10-10)", "contact": "Ni5Ga3"}, "name": "Ni₅Ga₃ on AlGaN₂(10-10)", "semiconductor": "AlGaN2", "semiconductor_face": "(10-10)", "contact": "Ni5Ga3", "contact_structure": "relaxed from COD 1523251", "contact_space_group": "Cmmm", "spin": "none, so any magnetic order is left out", "terminating_element": null, "segregated_element": null, "method": "Periodic cells of alternating semiconductor and contact, each with two interfaces and its own orientation of the contact, which takes the strain. The learned potential PET-MAD chose each cell's endings and arrangement. Our DFT code then relaxed all but the semiconductor's middle in r²SCAN (PAW, 480 eV). A barrier joins r²SCAN's Fermi level to the bulk's HSE06 band edges through the electrostatic potential in that middle, with spin–orbit coupling in the valence edge. It is the named face's, and the interface energy is the mean of that face's and the opposite one's. The interface energy is against the bulk semiconductor and the strained contact, whose strain energy is the learned potential's, at the chemical potentials given, which are in the middle of any range that is left free, and against the pure element for any added atoms. That with no reservoir has each cell at the potentials that favour it least, of those that the two crystals allow with the difference between the two mixed elements held as given. A relaxation has settled once its forces are under 0.12 eV/Å and the next step promises under 0.03 eV, or once they are under 0.35 eV/Å and two steps have gained under 0.03 eV.", "check_against_measurements": {"summary": "This method failed its comparison with measurements on such contacts. Against published electron barriers of 13 contacts on GaN and AlN, it was 1.16 eV off (root mean square), though studies of n-type and p-type layers differ by more than that among themselves. Within one study, the difference between two contacts was 1.00 eV off, which is worse than the 0.42 eV of predicting none. AlGaN₂, BN, most compounds and interface energies are unchecked. That comparison came before the search was made to favour stoichiometric faces, and a rerun of most of its cases was still worse than predicting none. The calculated gaps of GaN and AlN are 3.15 and 5.61 eV, against a measured 3.43 (Liu et al., MRS Proceedings) and 6.02 (Physical Review B 82, 075208, 2010). So these values are this method's, and aren't known to be a real contact's.", "properties": {}}, "notes": ["this face is nonpolar, but the ordered crystal's two sides differ, so the barrier is one side's, and is rough, as the potential's slope in the semiconductor's middle is followed in a straight line to the face", "every interface is clean and at 0 K; the search lets the outer 3 to 4 Å of each crystal mix, which for a reactive metal can take up most or all of the contact, as that may be only 11 Å thick", "the search is short and can miss the lowest arrangement, and the barriers have no image lowering or band bending", "the k-mesh is shifted to leave out the zone's centre, so states at a band's very edge aren't sampled; a negative barrier means that the Fermi level lies in the band, and its size is rough", "VASP supplied the band edges' small steps from the k-mesh to the true extrema, and the spin–orbit shift", "the two mixed elements' chemical potentials differ as the energies of formation of AlN and GaN do, or as nearly as the contact allows", "in choosing the cells, any more or less N than a stoichiometric face has was priced at whichever end of the semiconductor's range of chemical potentials favours it least", "AlGaN₂ is an ordered crystal, which stands for the alloy with equal parts"], "electron_barrier_eV": 1.88, "hole_barrier_eV": 2.3, "hse06_band_gap_eV": 4.18, "interface_energy_J_per_m2": 1.73, "interface_energy_with_no_reservoir_J_per_m2": 2.0, "values_are": "means over the cells", "cells_without_a_result": 0, "barrier_standard_error_eV": 0.14, "barrier_standard_error_is": "from the 0.27 eV by which such a contact's cells usually scatter", "chemical_potentials_against_the_elements_eV": {"Al": -2.44, "Ga": -0.48, "N": -0.81, "Ni": -0.29}, "cells": [{"contact_face": "(111)", "contact_strains_percent": [6.2, -2.6], "area_angstrom2": 32.1, "formula": "Al16Ga31N34Ni17", "electron_barrier_eV": 1.89, "hole_barrier_eV": 2.29, "interface_energy_J_per_m2": 1.76, "rough_electron_barrier_at_the_opposite_face_eV": 1.46, "k_mesh": [6, 4, 1], "largest_force_eV_per_angstrom": 0.106, "relaxation_settled": true, "thickest_mixed_layer_angstrom": 0.0, "contact_atoms": 30, "contact_atoms_over_3.6_angstrom_from_the_semiconductors": 18, "structure_from_the_learned_potential": {"lattice_angstrom": [[0.0, 5.098, 0.0], [-6.291, 0.0, 0.0], [-0.567, -0.97, 35.353]], "species": ["Ni", "Ga", "Ga", "Ni", "Ni", "Ga", "Ga", "Ga", "Ga", "N", "N", "N", "N", "Al", "Al", "Ga", "N", "N", "Ga", "Al", "N", "Al", "N", "Ga", "N", "Ga", "N", "Al", "N", "Al", "N", "Ga", "N", "Ga", "N", "Al", "N", "Al", "N", "Ga", "N", "Ga", "N", "Al", "N", "Al", "N", "Ga", "N", "Ga", "N", "Al", "N", "Al", "N", "Ga", "N", "Ga", "N", "Al", "Al", "N", "N", "N", "N", "Ga", "Ga", "Al", "Al", "N", "N", "N", "N", "Ga", "Ga", "Ga", "Ga", "Ni", "Ni", "Ni", "Ni", "Ga", "Ga", "Ni", "Ga", "Ni", "Ni", "Ni", "Ni", "Ga", "Ni", "Ga", "Ga", "Ni", "Ni", "Ni", "Ni", "Ga"], "cartesian_positions_angstrom": [[-2.361, 0.24, -13.688], [-2.236, 2.79, -13.462], [-4.58, 1.425, -13.257], [-4.26, 3.881, -12.876], [-0.102, 2.898, -12.311], [-6.274, 0.078, -11.446], [-3.13, 0.098, -11.323], [-4.81, 2.638, -10.556], [-1.37, 2.515, -10.455], [-1.563, 0.575, -10.346], [-4.707, 0.693, -10.327], [-4.719, 3.24, -8.699], [-1.58, 3.198, -8.67], [-4.716, 5.129, -8.58], [-1.571, 5.088, -8.567], [-3.157, 2.537, -7.745], [-0.001, 0.582, -7.695], [-3.141, 0.58, -7.696], [-6.281, 2.543, -7.723], [-6.29, 0.01, -5.879], [-6.29, 3.213, -5.923], [-3.145, 0.007, -5.882], [-3.148, 3.208, -5.932], [-1.573, 2.55, -4.994], [-1.573, 0.584, -4.994], [-4.718, 2.55, -4.994], [-4.718, 0.584, -4.994], [-4.718, 0.012, -3.178], [-4.718, 3.217, -3.178], [-1.573, 0.012, -3.178], [-1.573, 3.217, -3.178], [-6.291, 2.55, -2.27], [-6.291, 0.584, -2.27], [-3.145, 2.55, -2.27], [-3.145, 0.584, -2.27], [-3.145, 0.012, -0.454], [-3.145, 3.217, -0.454], [-6.291, 0.012, -0.454], [-6.291, 3.217, -0.454], [-4.718, 2.55, 0.454], [-4.718, 0.584, 0.454], [-1.573, 2.55, 0.454], [-1.573, 0.584, 0.454], [-1.573, 0.012, 2.27], [-1.573, 3.217, 2.27], [-4.718, 0.012, 2.27], [-4.718, 3.217, 2.27], [-3.145, 2.55, 3.178], [-3.145, 0.584, 3.178], [-6.291, 2.55, 3.178], [-6.291, 0.584, 3.178], [-6.291, 0.012, 4.994], [-6.291, 3.217, 4.994], [-3.145, 0.012, 4.994], [-3.145, 3.217, 4.994], [-1.573, 2.553, 5.902], [-1.574, 0.588, 5.902], [-4.716, 2.553, 5.899], [-4.72, 0.589, 5.894], [-4.721, 5.112, 7.689], [-1.575, 5.112, 7.704], [-4.71, 3.218, 7.735], [-1.571, 3.217, 7.739], [-3.16, 0.589, 8.594], [0.004, 0.589, 8.601], [-6.281, 2.55, 8.628], [-3.142, 2.55, 8.642], [-3.19, 5.114, 10.38], [-6.269, 5.115, 10.393], [-6.258, 3.228, 10.472], [-3.132, 3.23, 10.507], [-1.599, 0.655, 11.153], [-4.725, 0.595, 11.29], [-1.527, 2.591, 11.36], [-4.706, 2.566, 11.486], [-1.679, 0.21, 12.966], [-4.801, 0.209, 13.259], [-4.63, 2.843, 13.832], [-0.39, 3.992, 14.29], [-0.423, 1.584, 14.386], [-2.833, 0.397, 14.941], [-2.469, 2.945, 14.998], [-4.737, 1.59, 15.834], [-4.765, 4.189, 15.845], [-0.726, 0.198, 16.392], [-0.506, 2.83, 16.602], [-2.696, 1.645, 17.248], [-2.701, 4.188, 17.217], [-4.936, 0.513, 17.958], [-4.701, 3.111, 18.052], [-0.692, 4.282, 18.722], [-0.676, 1.724, 18.714], [-2.919, 0.313, 19.374], [-2.7, 2.892, 19.545], [-4.915, 1.782, 20.137], [-4.921, 4.266, 20.139], [-0.917, 0.657, 20.846], [-0.644, 3.296, 21.013]]}, "structure_relaxed_in_r2scan": {"lattice_angstrom": [[0.0, 5.098, 0.0], [-6.291, 0.0, 0.0], [-0.611, -0.997, 35.312]], "species": ["Ni", "Ga", "Ga", "Ni", "Ni", "Ga", "Ga", "Ga", "Ga", "N", "N", "N", "N", "Al", "Al", "Ga", "N", "N", "Ga", "Al", "N", "Al", "N", "Ga", "N", "Ga", "N", "Al", "N", "Al", "N", "Ga", "N", "Ga", "N", "Al", "N", "Al", "N", "Ga", "N", "Ga", "N", "Al", "N", "Al", "N", "Ga", "N", "Ga", "N", "Al", "N", "Al", "N", "Ga", "N", "Ga", "N", "Al", "Al", "N", "N", "N", "N", "Ga", "Ga", "Al", "Al", "N", "N", "N", "N", "Ga", "Ga", "Ga", "Ga", "Ni", "Ni", "Ni", "Ni", "Ga", "Ga", "Ni", "Ga", "Ni", "Ni", "Ni", "Ni", "Ga", "Ni", "Ga", "Ga", "Ni", "Ni", "Ni", "Ni", "Ga"], "cartesian_positions_angstrom": [[-2.329, 0.231, -13.674], [-2.207, 2.78, -13.463], [-4.561, 1.427, -13.229], [-4.24, 3.876, -12.9], [-0.093, 2.908, -12.3], [-6.271, 0.08, -11.443], [-3.128, 0.014, -11.3], [-4.771, 2.657, -10.576], [-1.42, 2.533, -10.482], [-1.57, 0.582, -10.346], [-4.703, 0.701, -10.33], [-4.722, 3.245, -8.689], [-1.579, 3.202, -8.659], [-4.718, 5.135, -8.584], [-1.572, 5.092, -8.571], [-3.158, 2.545, -7.752], [-0.002, 0.59, -7.688], [-3.142, 0.588, -7.689], [-6.282, 2.547, -7.739], [-6.29, 0.01, -5.886], [-6.29, 3.212, -5.92], [-3.146, 0.008, -5.888], [-3.148, 3.209, -5.924], [-1.573, 2.55, -4.994], [-1.573, 0.584, -4.994], [-4.718, 2.55, -4.994], [-4.718, 0.584, -4.994], [-4.718, 0.012, -3.178], [-4.718, 3.217, -3.178], [-1.573, 0.012, -3.178], [-1.573, 3.217, -3.178], [-6.291, 2.55, -2.27], [-6.291, 0.584, -2.27], [-3.145, 2.55, -2.27], [-3.145, 0.584, -2.27], [-3.145, 0.012, -0.454], [-3.145, 3.217, -0.454], [-6.291, 0.012, -0.454], [-6.291, 3.217, -0.454], [-4.718, 2.55, 0.454], [-4.718, 0.584, 0.454], [-1.573, 2.55, 0.454], [-1.573, 0.584, 0.454], [-1.573, 0.012, 2.27], [-1.573, 3.217, 2.27], [-4.718, 0.012, 2.27], [-4.718, 3.217, 2.27], [-3.145, 2.55, 3.178], [-3.145, 0.584, 3.178], [-6.291, 2.55, 3.178], [-6.291, 0.584, 3.178], [-6.291, 0.012, 4.994], [-6.291, 3.217, 4.994], [-3.145, 0.012, 4.994], [-3.145, 3.217, 4.994], [-1.574, 2.557, 5.911], [-1.573, 0.594, 5.895], [-4.716, 2.557, 5.91], [-4.719, 0.595, 5.889], [-4.722, 5.127, 7.695], [-1.575, 5.127, 7.707], [-4.706, 3.232, 7.735], [-1.57, 3.231, 7.736], [-3.157, 0.614, 8.588], [0.002, 0.613, 8.593], [-6.281, 2.571, 8.643], [-3.137, 2.572, 8.666], [-3.188, 5.15, 10.385], [-6.273, 5.147, 10.398], [-6.252, 3.262, 10.462], [-3.119, 3.264, 10.515], [-1.599, 0.7, 11.163], [-4.727, 0.634, 11.277], [-1.508, 2.638, 11.413], [-4.707, 2.602, 11.494], [-1.713, 0.141, 12.957], [-4.799, 0.193, 13.241], [-4.62, 2.809, 13.839], [-0.378, 3.918, 14.216], [-0.409, 1.501, 14.366], [-2.854, 0.356, 14.931], [-2.452, 2.89, 14.974], [-4.74, 1.555, 15.826], [-4.786, 4.161, 15.838], [-0.743, 0.14, 16.336], [-0.512, 2.798, 16.563], [-2.684, 1.586, 17.234], [-2.71, 4.138, 17.185], [-4.947, 0.493, 17.956], [-4.706, 3.088, 18.027], [-0.708, 4.268, 18.696], [-0.677, 1.722, 18.681], [-2.938, 0.279, 19.353], [-2.699, 2.865, 19.501], [-4.918, 1.755, 20.12], [-4.932, 4.229, 20.126], [-0.928, 0.644, 20.796], [-0.668, 3.294, 21.024]]}}, {"contact_face": "(111)", "contact_strains_percent": [6.2, -2.6], "area_angstrom2": 32.1, "formula": "Al16Ga31N34Ni19", "electron_barrier_eV": 1.8, "hole_barrier_eV": 2.38, "interface_energy_J_per_m2": 1.76, "rough_electron_barrier_at_the_opposite_face_eV": 1.76, "k_mesh": [6, 4, 1], "largest_force_eV_per_angstrom": 0.104, "relaxation_settled": true, "thickest_mixed_layer_angstrom": 0.0, "contact_atoms": 32, "contact_atoms_over_3.6_angstrom_from_the_semiconductors": 20, "structure_from_the_learned_potential": {"lattice_angstrom": [[0.0, 5.098, 0.0], [-6.291, 0.0, 0.0], [2.749, 2.108, 35.921]], "species": ["Ni", "Ga", "Ni", "Ga", "Ni", "Ni", "Ni", "Ga", "Ga", "Ga", "Ga", "N", "N", "N", "N", "Al", "Al", "Ga", "N", "N", "Ga", "Al", "N", "Al", "N", "Ga", "N", "Ga", "N", "Al", "N", "Al", "N", "Ga", "N", "Ga", "N", "Al", "N", "Al", "N", "Ga", "N", "Ga", "N", "Al", "N", "Al", "N", "Ga", "N", "Ga", "N", "Al", "N", "Al", "N", "Ga", "N", "Ga", "N", "Al", "Al", "N", "N", "N", "N", "Ga", "Ga", "Al", "Al", "N", "N", "N", "N", "Ga", "Ga", "Ga", "Ga", "Ni", "Ni", "Ni", "Ni", "Ga", "Ni", "Ga", "Ga", "Ni", "Ni", "Ni", "Ni", "Ga", "Ni", "Ga", "Ga", "Ni", "Ni", "Ni", "Ni", "Ga"], "cartesian_positions_angstrom": [[-6.181, 4.17, -14.329], [-6.109, 1.53, -14.26], [-4.068, 0.292, -13.581], [-3.957, 2.874, -13.455], [-1.896, 1.495, -12.989], [-1.952, 3.95, -12.802], [-6.147, 2.944, -12.288], [-0.035, 0.15, -11.536], [-3.143, 0.206, -11.324], [-1.478, 2.639, -10.582], [-4.937, 2.521, -10.427], [-4.738, 0.587, -10.351], [-1.554, 0.698, -10.315], [-1.575, 3.238, -8.71], [-4.714, 3.203, -8.657], [-1.567, 5.124, -8.578], [-4.722, 5.092, -8.576], [-3.13, 2.538, -7.748], [-3.149, 0.58, -7.7], [-6.288, 0.583, -7.689], [-0.018, 2.542, -7.722], [-6.29, 0.01, -5.879], [-6.294, 3.213, -5.921], [-3.145, 0.007, -5.886], [-3.143, 3.208, -5.931], [-1.573, 2.55, -4.994], [-1.573, 0.584, -4.994], [-4.718, 2.55, -4.994], [-4.718, 0.584, -4.994], [-4.718, 0.012, -3.178], [-4.718, 3.217, -3.178], [-1.573, 0.012, -3.178], [-1.573, 3.217, -3.178], [-6.291, 2.55, -2.27], [-6.291, 0.584, -2.27], [-3.145, 2.55, -2.27], [-3.145, 0.584, -2.27], [-3.145, 0.012, -0.454], [-3.145, 3.217, -0.454], [-6.291, 0.012, -0.454], [-6.291, 3.217, -0.454], [-4.718, 2.55, 0.454], [-4.718, 0.584, 0.454], [-1.573, 2.55, 0.454], [-1.573, 0.584, 0.454], [-1.573, 0.012, 2.27], [-1.573, 3.217, 2.27], [-4.718, 0.012, 2.27], [-4.718, 3.217, 2.27], [-3.145, 2.55, 3.178], [-3.145, 0.584, 3.178], [-6.291, 2.55, 3.178], [-6.291, 0.584, 3.178], [-6.291, 0.012, 4.994], [-6.291, 3.217, 4.994], [-3.145, 0.012, 4.994], [-3.145, 3.217, 4.994], [-1.574, 2.553, 5.899], [-1.572, 0.589, 5.894], [-4.718, 2.553, 5.902], [-4.718, 0.588, 5.902], [-1.568, 5.112, 7.689], [-4.715, 5.112, 7.704], [-4.72, 3.217, 7.738], [-1.58, 3.218, 7.736], [-3.131, 0.589, 8.594], [-0.004, 0.59, 8.602], [-0.007, 2.551, 8.627], [-3.15, 2.55, 8.643], [-3.101, 5.113, 10.378], [-0.019, 5.115, 10.392], [-0.026, 3.229, 10.471], [-3.163, 3.228, 10.508], [-4.691, 0.65, 11.153], [-1.566, 0.598, 11.297], [-4.766, 2.583, 11.38], [-1.582, 2.573, 11.472], [-4.608, 0.16, 12.954], [-1.475, 0.119, 13.25], [-1.642, 2.739, 13.827], [-5.809, 3.863, 14.308], [-5.925, 1.47, 14.331], [-3.439, 5.034, 14.912], [-3.8, 2.481, 14.967], [-1.554, 1.301, 15.807], [-1.519, 3.896, 15.852], [-5.551, 0.169, 16.366], [-5.781, 2.666, 16.577], [-3.589, 1.285, 17.19], [-3.578, 3.822, 17.215], [-1.355, 4.96, 17.958], [-1.568, 2.338, 18.079], [-5.616, 1.219, 18.683], [-5.612, 3.772, 18.688], [-3.384, 5.189, 19.342], [-3.582, 2.601, 19.458], [-1.36, 1.109, 20.198], [-1.356, 3.697, 20.171], [-5.44, 4.866, 20.799], [-5.624, 2.227, 20.954]]}, "structure_relaxed_in_r2scan": {"lattice_angstrom": [[0.0, 5.098, 0.0], [-6.291, 0.0, 0.0], [2.791, 2.088, 35.911]], "species": ["Ni", "Ga", "Ni", "Ga", "Ni", "Ni", "Ni", "Ga", "Ga", "Ga", "Ga", "N", "N", "N", "N", "Al", "Al", "Ga", "N", "N", "Ga", "Al", "N", "Al", "N", "Ga", "N", "Ga", "N", "Al", "N", "Al", "N", "Ga", "N", "Ga", "N", "Al", "N", "Al", "N", "Ga", "N", "Ga", "N", "Al", "N", "Al", "N", "Ga", "N", "Ga", "N", "Al", "N", "Al", "N", "Ga", "N", "Ga", "N", "Al", "Al", "N", "N", "N", "N", "Ga", "Ga", "Al", "Al", "N", "N", "N", "N", "Ga", "Ga", "Ga", "Ga", "Ni", "Ni", "Ni", "Ni", "Ga", "Ni", "Ga", "Ga", "Ni", "Ni", "Ni", "Ni", "Ga", "Ni", "Ga", "Ga", "Ni", "Ni", "Ni", "Ni", "Ga"], "cartesian_positions_angstrom": [[-6.213, 4.184, -14.334], [-6.134, 1.543, -14.25], [-4.12, 0.292, -13.574], [-3.969, 2.862, -13.45], [-1.908, 1.458, -13.019], [-1.98, 3.939, -12.824], [-6.161, 2.958, -12.29], [-0.042, 0.166, -11.548], [-3.138, 0.182, -11.327], [-1.501, 2.646, -10.6], [-4.921, 2.538, -10.449], [-4.736, 0.597, -10.354], [-1.548, 0.705, -10.306], [-1.57, 3.239, -8.7], [-4.712, 3.206, -8.651], [-1.565, 5.125, -8.58], [-4.721, 5.097, -8.583], [-3.129, 2.541, -7.756], [-3.147, 0.586, -7.693], [-6.285, 0.589, -7.681], [-0.016, 2.544, -7.736], [-6.29, 0.009, -5.885], [-6.293, 3.211, -5.917], [-3.146, 0.006, -5.892], [-3.142, 3.207, -5.924], [-1.573, 2.55, -4.994], [-1.573, 0.584, -4.994], [-4.718, 2.55, -4.994], [-4.718, 0.584, -4.994], [-4.718, 0.012, -3.178], [-4.718, 3.217, -3.178], [-1.573, 0.012, -3.178], [-1.573, 3.217, -3.178], [-6.291, 2.55, -2.27], [-6.291, 0.584, -2.27], [-3.145, 2.55, -2.27], [-3.145, 0.584, -2.27], [-3.145, 0.012, -0.454], [-3.145, 3.217, -0.454], [-6.291, 0.012, -0.454], [-6.291, 3.217, -0.454], [-4.718, 2.55, 0.454], [-4.718, 0.584, 0.454], [-1.573, 2.55, 0.454], [-1.573, 0.584, 0.454], [-1.573, 0.012, 2.27], [-1.573, 3.217, 2.27], [-4.718, 0.012, 2.27], [-4.718, 3.217, 2.27], [-3.145, 2.55, 3.178], [-3.145, 0.584, 3.178], [-6.291, 2.55, 3.178], [-6.291, 0.584, 3.178], [-6.291, 0.012, 4.994], [-6.291, 3.217, 4.994], [-3.145, 0.012, 4.994], [-3.145, 3.217, 4.994], [-1.575, 2.555, 5.907], [-1.571, 0.593, 5.888], [-4.717, 2.555, 5.908], [-4.718, 0.592, 5.896], [-1.568, 5.12, 7.692], [-4.714, 5.12, 7.706], [-4.718, 3.224, 7.734], [-1.582, 3.226, 7.734], [-3.131, 0.602, 8.587], [-0.002, 0.603, 8.592], [-0.007, 2.562, 8.638], [-3.151, 2.561, 8.662], [-3.099, 5.133, 10.382], [-0.018, 5.134, 10.394], [-0.03, 3.249, 10.46], [-3.168, 3.246, 10.513], [-4.689, 0.674, 11.154], [-1.563, 0.62, 11.288], [-4.778, 2.609, 11.412], [-1.576, 2.595, 11.487], [-4.586, 0.127, 12.949], [-1.485, 0.088, 13.238], [-1.649, 2.711, 13.836], [-5.814, 3.827, 14.254], [-5.947, 1.428, 14.306], [-3.442, 5.037, 14.918], [-3.823, 2.466, 14.976], [-1.56, 1.293, 15.824], [-1.526, 3.888, 15.839], [-5.548, 0.164, 16.324], [-5.795, 2.66, 16.553], [-3.602, 1.286, 17.198], [-3.596, 3.831, 17.201], [-1.353, 4.946, 17.95], [-1.576, 2.321, 18.079], [-5.623, 1.211, 18.664], [-5.614, 3.761, 18.668], [-3.38, 5.178, 19.336], [-3.584, 2.597, 19.45], [-1.36, 1.083, 20.196], [-1.344, 3.674, 20.159], [-5.428, 4.849, 20.779], [-5.627, 2.195, 20.945]]}}, {"contact_face": "(021)", "contact_strains_percent": [-2.8, -5.9], "area_angstrom2": 32.1, "formula": "Al18Ga35N38Ni21", "electron_barrier_eV": 1.92, "hole_barrier_eV": 2.26, "interface_energy_J_per_m2": 1.69, "rough_electron_barrier_at_the_opposite_face_eV": 1.96, "k_mesh": [6, 6, 1], "largest_force_eV_per_angstrom": 0.076, "relaxation_settled": true, "thickest_mixed_layer_angstrom": 0.0, "contact_atoms": 36, "contact_atoms_over_3.6_angstrom_from_the_semiconductors": 24, "structure_from_the_learned_potential": {"lattice_angstrom": [[3.145, 5.098, 0.0], [-3.145, 5.098, 0.0], [-0.002, 4.992, 39.581]], "species": ["Ga", "Ga", "Ni", "Ga", "Ni", "Ni", "Ni", "Ni", "Ga", "Ni", "Ga", "Ga", "Ga", "Ga", "N", "N", "N", "N", "Al", "Al", "N", "N", "Ga", "Ga", "Al", "Al", "N", "N", "N", "N", "Ga", "Ga", "Al", "N", "Al", "N", "Ga", "N", "Ga", "N", "Al", "N", "Al", "N", "Ga", "N", "Ga", "N", "Al", "N", "Al", "N", "Ga", "N", "Ga", "N", "Al", "N", "Al", "N", "Ga", "N", "Ga", "N", "Al", "N", "Al", "N", "Ga", "N", "Ga", "N", "Al", "Al", "N", "N", "Ga", "Ga", "N", "N", "N", "N", "Al", "Al", "Ga", "N", "N", "Ga", "Ga", "Ga", "Ga", "Ni", "Ni", "Ni", "Ni", "Ni", "Ga", "Ga", "Ni", "Ga", "Ni", "Ni", "Ni", "Ni", "Ga", "Ga", "Ni", "Ga", "Ni", "Ni", "Ni", "Ni"], "cartesian_positions_angstrom": [[-1.574, 3.227, -17.774], [1.572, 5.652, -17.684], [-1.573, 5.632, -17.667], [1.574, 2.97, -17.523], [-0.114, 1.775, -16.312], [0.114, 6.87, -16.307], [0.023, 4.423, -16.26], [-0.027, 9.522, -16.258], [-1.571, 3.116, -14.99], [1.57, 2.964, -14.954], [-1.573, 5.655, -14.391], [1.571, 5.198, -14.192], [-0.097, 7.648, -13.149], [0.099, 2.547, -13.146], [0.008, 5.703, -13.116], [-0.009, 0.603, -13.116], [-0.001, 8.307, -11.355], [-0.001, 3.21, -11.354], [-0.004, 5.101, -11.341], [0.004, 10.197, -11.341], [1.572, 5.668, -10.438], [-1.573, 5.674, -10.437], [1.572, 7.622, -10.445], [-1.573, 7.63, -10.423], [1.573, 5.104, -8.616], [-1.572, 5.101, -8.616], [-1.574, 3.205, -8.639], [1.572, 3.208, -8.627], [-0.001, 5.677, -7.716], [0.0, 0.579, -7.716], [0.002, 7.639, -7.714], [-0.002, 2.542, -7.714], [0.0, 5.106, -5.894], [-0.001, 3.212, -5.906], [0.001, 0.009, -5.894], [0.0, 8.309, -5.906], [-1.573, 2.55, -4.994], [1.573, 5.681, -4.994], [1.573, 2.55, -4.994], [-1.573, 5.681, -4.994], [1.573, 5.109, -3.178], [1.573, 3.217, -3.178], [-1.573, 5.109, -3.178], [-1.573, 3.217, -3.178], [0.0, 2.55, -2.27], [0.0, 0.584, -2.27], [0.0, 7.647, -2.27], [0.0, 5.681, -2.27], [0.0, 0.012, -0.454], [0.0, 8.314, -0.454], [0.0, 5.109, -0.454], [0.0, 3.217, -0.454], [1.573, 2.55, 0.454], [-1.573, 5.681, 0.454], [-1.573, 2.55, 0.454], [1.573, 5.681, 0.454], [-1.573, 5.109, 2.27], [-1.573, 3.217, 2.27], [1.573, 5.109, 2.27], [1.573, 3.217, 2.27], [0.0, 7.647, 3.178], [0.0, 5.681, 3.178], [0.0, 2.55, 3.178], [0.0, 0.584, 3.178], [0.0, 5.109, 4.994], [0.0, 3.217, 4.994], [0.0, 0.012, 4.994], [0.0, 8.314, 4.994], [-1.572, 2.551, 5.888], [1.572, 5.684, 5.906], [1.573, 2.552, 5.892], [-1.573, 5.686, 5.906], [1.574, 5.107, 7.717], [-1.572, 5.113, 7.718], [-1.572, 3.219, 7.707], [1.573, 3.214, 7.718], [0.008, 7.644, 8.602], [-0.007, 2.547, 8.602], [-0.001, 0.585, 8.636], [0.002, 5.683, 8.636], [0.01, 8.317, 10.428], [-0.009, 3.22, 10.428], [0.007, 5.105, 10.451], [-0.006, 10.203, 10.45], [-1.572, 7.625, 11.272], [-1.573, 5.676, 11.326], [1.572, 5.71, 11.327], [-1.572, 2.603, 11.386], [1.571, 5.718, 13.306], [-1.574, 5.334, 13.307], [1.572, 3.025, 13.599], [-1.578, 3.001, 13.746], [0.113, 4.345, 14.903], [0.07, 1.68, 14.904], [-0.117, 9.443, 14.905], [-0.077, 6.777, 14.907], [-1.574, 3.127, 16.225], [1.57, 5.561, 16.328], [-1.575, 5.544, 16.37], [1.57, 2.88, 16.446], [-0.154, 1.725, 17.736], [-0.026, 9.371, 17.732], [0.019, 4.274, 17.734], [0.147, 6.822, 17.737], [-1.576, 5.674, 18.972], [-1.575, 3.0, 19.115], [1.57, 2.992, 19.129], [1.571, 5.408, 19.282], [-0.156, 4.261, 20.506], [-0.006, 1.718, 20.499], [-0.001, 6.816, 20.5], [0.15, 9.357, 20.508]]}, "structure_relaxed_in_r2scan": {"lattice_angstrom": [[3.145, 5.098, 0.0], [-3.145, 5.098, 0.0], [-0.002, 4.984, 39.56]], "species": ["Ga", "Ga", "Ni", "Ga", "Ni", "Ni", "Ni", "Ni", "Ga", "Ni", "Ga", "Ga", "Ga", "Ga", "N", "N", "N", "N", "Al", "Al", "N", "N", "Ga", "Ga", "Al", "Al", "N", "N", "N", "N", "Ga", "Ga", "Al", "N", "Al", "N", "Ga", "N", "Ga", "N", "Al", "N", "Al", "N", "Ga", "N", "Ga", "N", "Al", "N", "Al", "N", "Ga", "N", "Ga", "N", "Al", "N", "Al", "N", "Ga", "N", "Ga", "N", "Al", "N", "Al", "N", "Ga", "N", "Ga", "N", "Al", "Al", "N", "N", "Ga", "Ga", "N", "N", "N", "N", "Al", "Al", "Ga", "N", "N", "Ga", "Ga", "Ga", "Ga", "Ni", "Ni", "Ni", "Ni", "Ni", "Ga", "Ga", "Ni", "Ga", "Ni", "Ni", "Ni", "Ni", "Ga", "Ga", "Ni", "Ga", "Ni", "Ni", "Ni", "Ni"], "cartesian_positions_angstrom": [[-1.573, 3.228, -17.753], [1.573, 5.628, -17.652], [-1.573, 5.64, -17.647], [1.573, 2.957, -17.473], [-0.133, 1.754, -16.294], [0.133, 6.851, -16.293], [-0.01, 4.417, -16.251], [0.01, 9.515, -16.251], [-1.572, 3.1, -14.958], [1.572, 2.979, -14.956], [-1.573, 5.667, -14.378], [1.572, 5.219, -14.216], [-0.093, 7.676, -13.16], [0.093, 2.578, -13.16], [0.009, 5.716, -13.119], [-0.01, 0.618, -13.119], [-0.002, 8.319, -11.349], [0.002, 3.221, -11.348], [-0.003, 5.11, -11.345], [0.003, 10.208, -11.345], [1.573, 5.68, -10.433], [-1.573, 5.686, -10.431], [1.573, 7.634, -10.453], [-1.573, 7.641, -10.43], [1.573, 5.107, -8.621], [-1.573, 5.103, -8.62], [-1.573, 3.208, -8.635], [1.573, 3.212, -8.623], [-0.0, 5.681, -7.715], [0.0, 0.583, -7.715], [0.002, 7.643, -7.717], [-0.002, 2.545, -7.717], [-0.0, 5.106, -5.899], [-0.0, 3.211, -5.904], [0.0, 0.008, -5.899], [0.0, 8.309, -5.904], [-1.573, 2.55, -4.994], [1.573, 5.681, -4.994], [1.573, 2.55, -4.994], [-1.573, 5.681, -4.994], [1.573, 5.109, -3.178], [1.573, 3.217, -3.178], [-1.573, 5.109, -3.178], [-1.573, 3.217, -3.178], [0.0, 2.55, -2.27], [0.0, 0.584, -2.27], [0.0, 7.647, -2.27], [0.0, 5.681, -2.27], [0.0, 0.012, -0.454], [0.0, 8.314, -0.454], [0.0, 5.109, -0.454], [0.0, 3.217, -0.454], [1.573, 2.55, 0.454], [-1.573, 5.681, 0.454], [-1.573, 2.55, 0.454], [1.573, 5.681, 0.454], [-1.573, 5.109, 2.27], [-1.573, 3.217, 2.27], [1.573, 5.109, 2.27], [1.573, 3.217, 2.27], [0.0, 7.647, 3.178], [0.0, 5.681, 3.178], [0.0, 2.55, 3.178], [0.0, 0.584, 3.178], [0.0, 5.109, 4.994], [0.0, 3.217, 4.994], [0.0, 0.012, 4.994], [0.0, 8.314, 4.994], [-1.573, 2.55, 5.894], [1.573, 5.686, 5.903], [1.573, 2.552, 5.899], [-1.573, 5.688, 5.903], [1.573, 5.11, 7.719], [-1.573, 5.114, 7.719], [-1.573, 3.221, 7.705], [1.573, 3.215, 7.719], [0.009, 7.647, 8.61], [-0.009, 2.549, 8.61], [-0.002, 0.591, 8.629], [0.002, 5.689, 8.629], [0.011, 8.332, 10.42], [-0.011, 3.234, 10.42], [0.004, 5.118, 10.454], [-0.004, 10.216, 10.454], [-1.573, 7.656, 11.284], [-1.573, 5.691, 11.324], [1.572, 5.723, 11.332], [-1.573, 2.616, 11.38], [1.571, 5.712, 13.314], [-1.574, 5.324, 13.294], [1.572, 3.028, 13.589], [-1.575, 2.991, 13.743], [0.093, 4.34, 14.899], [0.077, 1.678, 14.9], [-0.097, 9.438, 14.9], [-0.081, 6.775, 14.901], [-1.574, 3.123, 16.228], [1.571, 5.559, 16.3], [-1.575, 5.539, 16.357], [1.571, 2.868, 16.44], [-0.154, 1.717, 17.721], [-0.036, 9.37, 17.717], [0.032, 4.272, 17.717], [0.15, 6.815, 17.722], [-1.575, 5.671, 18.964], [-1.575, 2.989, 19.109], [1.571, 2.984, 19.122], [1.571, 5.397, 19.294], [-0.158, 4.244, 20.504], [0.002, 1.709, 20.5], [-0.006, 6.807, 20.5], [0.154, 9.341, 20.504]]}}, {"contact_face": "(021)", "contact_strains_percent": [-2.8, -5.9], "area_angstrom2": 32.1, "formula": "Al18Ga35N38Ni21", "electron_barrier_eV": 1.92, "hole_barrier_eV": 2.27, "interface_energy_J_per_m2": 1.7, "rough_electron_barrier_at_the_opposite_face_eV": 1.96, "k_mesh": [6, 6, 1], "largest_force_eV_per_angstrom": 0.075, "relaxation_settled": true, "thickest_mixed_layer_angstrom": 0.0, "contact_atoms": 36, "contact_atoms_over_3.6_angstrom_from_the_semiconductors": 24, "structure_from_the_learned_potential": {"lattice_angstrom": [[3.145, 5.098, 0.0], [-3.145, 5.098, 0.0], [-0.003, 5.087, 39.591]], "species": ["Ga", "Ni", "Ga", "Ga", "Ni", "Ni", "Ni", "Ni", "Ga", "Ni", "Ga", "Ga", "Ga", "Ga", "N", "N", "Al", "N", "Al", "N", "N", "N", "Ga", "Ga", "Al", "Al", "N", "N", "N", "N", "Ga", "Ga", "Al", "N", "Al", "N", "Ga", "N", "Ga", "N", "Al", "N", "Al", "N", "Ga", "N", "Ga", "N", "Al", "N", "Al", "N", "Ga", "N", "Ga", "N", "Al", "N", "Al", "N", "Ga", "N", "Ga", "N", "Al", "N", "Al", "N", "Ga", "N", "Ga", "N", "Al", "Al", "N", "N", "Ga", "Ga", "N", "N", "N", "N", "Al", "Al", "Ga", "N", "N", "Ga", "Ga", "Ga", "Ga", "Ni", "Ni", "Ni", "Ni", "Ni", "Ga", "Ga", "Ni", "Ga", "Ni", "Ni", "Ni", "Ni", "Ga", "Ni", "Ga", "Ga", "Ni", "Ni", "Ni", "Ni"], "cartesian_positions_angstrom": [[1.572, 2.901, -17.79], [-1.573, 5.58, -17.704], [1.573, 5.561, -17.684], [-1.573, 3.154, -17.526], [0.012, 1.719, -16.316], [-0.013, 6.816, -16.315], [0.09, 4.38, -16.27], [-0.092, 9.478, -16.268], [1.573, 3.019, -14.997], [-1.573, 2.997, -14.956], [1.572, 5.634, -14.371], [-1.574, 5.219, -14.213], [-0.104, 2.556, -13.148], [0.106, 7.651, -13.147], [-0.001, 5.7, -13.117], [0.0, 0.604, -13.117], [0.005, 5.1, -11.341], [-0.001, 8.307, -11.353], [-0.005, 10.198, -11.341], [-0.001, 3.21, -11.353], [-1.573, 5.667, -10.44], [1.572, 5.674, -10.436], [-1.573, 7.622, -10.445], [1.572, 7.63, -10.422], [-1.572, 5.104, -8.616], [1.573, 5.101, -8.615], [1.572, 3.204, -8.638], [-1.573, 3.209, -8.627], [-0.0, 5.677, -7.716], [-0.001, 0.579, -7.716], [-0.002, 7.639, -7.714], [0.002, 2.542, -7.714], [0.001, 5.106, -5.894], [0.0, 3.212, -5.906], [0.0, 0.009, -5.894], [-0.001, 8.309, -5.906], [-1.573, 2.55, -4.994], [1.573, 5.681, -4.994], [1.573, 2.55, -4.994], [-1.573, 5.681, -4.994], [1.573, 5.109, -3.178], [1.573, 3.217, -3.178], [-1.573, 5.109, -3.178], [-1.573, 3.217, -3.178], [0.0, 2.55, -2.27], [0.0, 0.584, -2.27], [0.0, 7.647, -2.27], [0.0, 5.681, -2.27], [0.0, 0.012, -0.454], [0.0, 8.314, -0.454], [0.0, 5.109, -0.454], [0.0, 3.217, -0.454], [1.573, 2.55, 0.454], [-1.573, 5.681, 0.454], [-1.573, 2.55, 0.454], [1.573, 5.681, 0.454], [-1.573, 5.109, 2.27], [-1.573, 3.217, 2.27], [1.573, 5.109, 2.27], [1.573, 3.217, 2.27], [0.0, 7.647, 3.178], [0.0, 5.681, 3.178], [0.0, 2.55, 3.178], [0.0, 0.584, 3.178], [0.0, 5.109, 4.994], [0.0, 3.217, 4.994], [0.0, 0.012, 4.994], [0.0, 8.314, 4.994], [-1.572, 2.551, 5.893], [1.572, 5.686, 5.906], [1.573, 2.551, 5.888], [-1.573, 5.684, 5.906], [-1.572, 5.107, 7.716], [1.573, 5.113, 7.719], [1.573, 3.22, 7.706], [-1.573, 3.213, 7.719], [-0.009, 7.645, 8.602], [0.01, 2.547, 8.602], [0.003, 0.585, 8.636], [-0.003, 5.683, 8.636], [-0.015, 8.317, 10.429], [0.016, 3.219, 10.427], [0.012, 10.202, 10.45], [-0.011, 5.105, 10.45], [1.574, 7.642, 11.271], [1.572, 5.686, 11.313], [-1.573, 5.697, 11.346], [-1.572, 7.68, 11.391], [1.57, 5.287, 13.249], [-1.575, 5.694, 13.362], [-1.573, 3.037, 13.6], [1.566, 2.952, 13.751], [0.043, 9.427, 14.898], [-0.049, 4.33, 14.901], [0.141, 6.766, 14.911], [-0.147, 1.668, 14.915], [1.572, 2.869, 16.222], [1.57, 5.546, 16.34], [-1.576, 5.557, 16.359], [-1.576, 3.127, 16.443], [-0.019, 1.727, 17.739], [-0.152, 9.372, 17.729], [0.011, 6.825, 17.74], [0.145, 4.274, 17.729], [-1.576, 5.422, 18.969], [-1.575, 3.007, 19.124], [1.571, 3.009, 19.118], [1.57, 5.686, 19.28], [0.003, 9.376, 20.506], [-0.16, 6.834, 20.5], [-0.01, 4.279, 20.506], [0.154, 1.737, 20.5]]}, "structure_relaxed_in_r2scan": {"lattice_angstrom": [[3.145, 5.098, 0.0], [-3.145, 5.098, 0.0], [-0.002, 5.117, 39.569]], "species": ["Ga", "Ni", "Ga", "Ga", "Ni", "Ni", "Ni", "Ni", "Ga", "Ni", "Ga", "Ga", "Ga", "Ga", "N", "N", "Al", "N", "Al", "N", "N", "N", "Ga", "Ga", "Al", "Al", "N", "N", "N", "N", "Ga", "Ga", "Al", "N", "Al", "N", "Ga", "N", "Ga", "N", "Al", "N", "Al", "N", "Ga", "N", "Ga", "N", "Al", "N", "Al", "N", "Ga", "N", "Ga", "N", "Al", "N", "Al", "N", "Ga", "N", "Ga", "N", "Al", "N", "Al", "N", "Ga", "N", "Ga", "N", "Al", "Al", "N", "N", "Ga", "Ga", "N", "N", "N", "N", "Al", "Al", "Ga", "N", "N", "Ga", "Ga", "Ga", "Ga", "Ni", "Ni", "Ni", "Ni", "Ni", "Ga", "Ga", "Ni", "Ga", "Ni", "Ni", "Ni", "Ni", "Ga", "Ni", "Ga", "Ga", "Ni", "Ni", "Ni", "Ni"], "cartesian_positions_angstrom": [[1.573, 2.877, -17.772], [-1.573, 5.549, -17.678], [1.573, 5.569, -17.656], [-1.573, 3.144, -17.474], [0.044, 1.702, -16.295], [-0.044, 6.799, -16.295], [0.109, 4.378, -16.264], [-0.109, 9.476, -16.264], [1.573, 3.022, -14.967], [-1.573, 3.0, -14.958], [1.572, 5.647, -14.372], [-1.573, 5.218, -14.214], [-0.091, 2.585, -13.16], [0.091, 7.683, -13.16], [0.003, 5.719, -13.12], [-0.003, 0.621, -13.12], [0.006, 5.115, -11.344], [0.001, 8.324, -11.348], [-0.007, 10.213, -11.344], [-0.001, 3.226, -11.348], [-1.573, 5.684, -10.436], [1.573, 5.69, -10.428], [-1.573, 7.637, -10.452], [1.573, 7.646, -10.431], [-1.573, 5.11, -8.622], [1.573, 5.106, -8.619], [1.573, 3.21, -8.634], [-1.573, 3.215, -8.623], [-0.0, 5.683, -7.714], [-0.0, 0.586, -7.714], [-0.002, 7.645, -7.717], [0.002, 2.548, -7.717], [-0.0, 5.107, -5.899], [0.0, 3.212, -5.903], [0.0, 0.009, -5.899], [-0.0, 8.31, -5.903], [-1.573, 2.55, -4.994], [1.573, 5.681, -4.994], [1.573, 2.55, -4.994], [-1.573, 5.681, -4.994], [1.573, 5.109, -3.178], [1.573, 3.217, -3.178], [-1.573, 5.109, -3.178], [-1.573, 3.217, -3.178], [0.0, 2.55, -2.27], [0.0, 0.584, -2.27], [0.0, 7.647, -2.27], [0.0, 5.681, -2.27], [0.0, 0.012, -0.454], [0.0, 8.314, -0.454], [0.0, 5.109, -0.454], [0.0, 3.217, -0.454], [1.573, 2.55, 0.454], [-1.573, 5.681, 0.454], [-1.573, 2.55, 0.454], [1.573, 5.681, 0.454], [-1.573, 5.109, 2.27], [-1.573, 3.217, 2.27], [1.573, 5.109, 2.27], [1.573, 3.217, 2.27], [0.0, 7.647, 3.178], [0.0, 5.681, 3.178], [0.0, 2.55, 3.178], [0.0, 0.584, 3.178], [0.0, 5.109, 4.994], [0.0, 3.217, 4.994], [0.0, 0.012, 4.994], [0.0, 8.314, 4.994], [-1.573, 2.551, 5.899], [1.573, 5.687, 5.904], [1.573, 2.549, 5.893], [-1.573, 5.684, 5.904], [-1.573, 5.106, 7.72], [1.572, 5.111, 7.72], [1.572, 3.217, 7.704], [-1.573, 3.211, 7.721], [-0.011, 7.642, 8.61], [0.01, 2.544, 8.61], [0.002, 0.586, 8.63], [-0.002, 5.684, 8.63], [-0.018, 8.323, 10.42], [0.017, 3.225, 10.42], [0.006, 10.207, 10.454], [-0.007, 5.11, 10.454], [1.572, 7.666, 11.282], [1.572, 5.695, 11.318], [-1.573, 5.701, 11.341], [-1.573, 7.679, 11.382], [1.571, 5.295, 13.254], [-1.574, 5.693, 13.359], [-1.574, 3.028, 13.588], [1.57, 2.956, 13.743], [0.045, 9.421, 14.893], [-0.049, 4.324, 14.894], [0.122, 6.766, 14.908], [-0.126, 1.668, 14.909], [1.571, 2.864, 16.225], [1.57, 5.54, 16.308], [-1.575, 5.554, 16.341], [-1.575, 3.134, 16.431], [-0.032, 1.725, 17.717], [-0.152, 9.376, 17.714], [0.027, 6.822, 17.717], [0.148, 4.278, 17.714], [-1.575, 5.424, 18.958], [-1.575, 3.011, 19.115], [1.57, 3.015, 19.108], [1.57, 5.696, 19.292], [0.011, 9.384, 20.503], [-0.162, 6.851, 20.494], [-0.015, 4.287, 20.503], [0.157, 1.754, 20.494]]}}], "notes_on_the_results": {"notes": ["the search could add or remove atoms at the chemical potentials given, as if from a reservoir, and the interface energy includes what that gained; had the two crystals been their only source, with pure elements left over or the alloy's proportions shifted, the same cells would give 2.00 J/m², or less if those elements reacted in turn"]}, "run_times": ["structure search with the learned potential PET-MAD, 4 runs (98 to 112 atoms): 496 to 548 s each on 16 vCPUs (AMD EPYC).", "r²SCAN relaxation in our DFT code, 4 runs (98 to 112 atoms): 150 to 311 s each on 16 vCPUs (Intel Xeon).", "r²SCAN single point in our DFT code (98 atoms): 661 s on 16 vCPUs (Intel Xeon).", "r²SCAN single point in our DFT code, 3 runs (100 to 112 atoms): 154 to 214 s each on 16 vCPUs (Intel Xeon)."]}